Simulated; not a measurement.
{"formula": "Zr2Pt2AlSb", "space_group": "I-42d", "property": "electronic permittivity and Born charges", "method": {"name": "HSE06 perturbation theory, with the ions held, on the structure from r²SCAN", "program": "dft", "known_error": "In our tests of HSE06 on 19 crystals without moments, the electronic permittivity was typically 2% from the measured one, and at worst 35% too low."}, "notes": ["Those differ slightly, which adds to the error of any difference between the runs, and can by itself fail a check.", "The indices and the reflectance, at normal incidence, hold well below the gap and above the vibrations, and the polarisability is by Clausius and Mossotti's relation. A single permittivity is a mean over directions, and the single index and the reflectance follow from the mean electronic permittivity. The principal indices are listed lowest first, and the birefringence is their spread.", "Tensors have x along a and y in the plane of a and b, and a Born tensor is that of the atom at its site's listed position, with a row for each direction of the field.", "The structure's stability wasn't tested in HSE06.", "The values leave out spin–orbit coupling.", "The remaining notes are on the crystal's structure and ground state.", "In an intermetallic compound, boride, carbide or silicide of a transition metal, the gap in r²SCAN can be too wide as well as too narrow.", "With spin–orbit coupling a gap in r²SCAN is usually too narrow, so it needn't be nearer the real one than the gap without."], "caution": "Some of these results are doubtful; see the notes after them.", "structure": {"cell": {"a": 6.3, "c": 12.602}, "sites": [["Zr", "8c", 0, 0, 0.2459], ["Pt", "8d", 0.2382, 0.25, 0.125], ["Al", "4a", 0, 0, 0], ["Sb", "4b", 0, 0, 0.5]], "relaxed_in": "r²SCAN", "starting_structure": "a calculated one from the Open Quantum Materials Database"}, "values": {"electronic_permittivity": 14.9, "refractive_index": 3.86, "principal_refractive_indices": [3.857, 3.857, 3.872], "birefringence": 0.014, "reflectance_below_the_gap": 0.347, "electronic_polarisability_Å3_per_formula_unit": 24.6, "electronic_permittivity_tensor": [[14.9, 0, 0], [0, 14.9, 0], [0, 0, 15.0]], "born_charges_e": [{"site": "Zr", "mean": 2.68, "tensor": [[2.95, 0.42, 0], [0.45, 2.43, 0], [0, 0, 2.66]]}, {"site": "Pt", "mean": -3.93, "tensor": [[-3.96, 0, 0], [0, -3.93, -0.27], [0, -0.59, -3.89]]}, {"site": "Al", "mean": 1.6, "tensor": [[1.67, 0.19, 0], [-0.19, 1.67, 0], [0, 0, 1.47]]}, {"site": "Sb", "mean": 0.89, "tensor": [[0.84, -0.22, 0], [0.22, 0.84, 0], [0, 0, 0.99]]}]}, "ground_state": {"method": "r²SCAN", "program": "dft", "energy_above_hull_meV_per_atom": 0, "magnetic_order": "none"}, "notes_on_the_results": {"notes": ["The field's k-mesh was a little too coarse. So HSE06's response is corrected by two thirds of the change that r²SCAN shows from that mesh to a converged one, since HSE06's electronic permittivity changed by about that share in our tests. Uncorrected, the mean electronic permittivity is 14.43.", "Where the gap without exact exchange is narrow or closed, as it is here, HSE06's electronic permittivity can be far off."]}, "run_times": {"this_property": ["HSE06 single point (12 atoms, 32 k-points): 23 s on 16 vCPUs (AMD EPYC).", "HSE06 DFPT permittivity and Born charges with their ground state (12 atoms, 32 k-points): 12 min on 32 vCPUs (AMD EPYC).", "r²SCAN DFPT permittivity and Born charges with their ground state (12 atoms, 32 k-points): 4.3 min on 4 vCPUs (AMD EPYC).", "r²SCAN DFPT permittivity and Born charges with their ground state (12 atoms, 5×5×5 k-mesh, further k-points of its own for the field's response): 23 s on 16 vCPUs (AMD EPYC).", "Together these used 6.7 vCPU-hours."]}}